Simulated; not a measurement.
{"formula": "Ba3CoO5", "space_group": "I4/mcm", "property": "altermagnetism and spin splitting", "method": {"name": "r²SCAN+U (U = 2.3 eV on Co)", "program": "dft", "known_error": "Its classing of a given order agreed with a second analysis for all 137 antiferromagnets in our tests, so it is as sure as the calculated order and structure."}, "notes": ["The remaining notes are on the crystal's structure and ground state.", "In our tests on oxides, the gap in r²SCAN with a U missed measured ones by 0.5 eV on average, and was about as often too wide as too narrow.", "r²SCAN+U can choose the wrong magnetic order, or give one to a crystal that really has none."], "structure": {"cell": {"a": 7.282, "c": 11.655}, "sites": [["Ba", "4a", 0, 0, 0.25], ["Ba", "8h", 0.1763, 0.6763, 0], ["Co", "4b", 0, 0.5, 0.25], ["O", "4c", 0, 0, 0], ["O", "16l", 0.1382, 0.6382, 0.3434]], "relaxed_in": "r²SCAN+U (U = 2.3 eV on Co)", "starting_structure": "a calculated one from the Materials Project"}, "values": {"is_altermagnet": false, "largest_spin_moment_within_a_sphere_μB": 2.95}, "ground_state": {"method": "r²SCAN+U", "program": "dft", "energy_above_hull_meV_per_atom": 0, "magnetic_order": "antiferromagnetic"}, "notes_on_the_results": {"notes": ["In the calculated order, spins are parallel out to 5.15 Å, and opposed in all of the Co–Co pairs at 5.83 Å and in none at 7.28 Å. The real crystal's pattern can be another.", "It isn't an altermagnet, since a translation takes one spin's atoms to the other's, which makes the two spins' bands the same at every k-point. None of the orders that were searched is one."]}}